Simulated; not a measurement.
{"title": "N₂H₄(g) → N₂H₃* + H*, at two bonded surface atoms (bare Ga and bare N) on GaN(10-10)", "sort": "dissociative adsorption", "process": "epitaxy on GaN from the vapour, or its doping, pretreatment or contamination", "equation": "N₂H₄(g) → N₂H₃* + H*", "surface": "GaN(10-10): the unreconstructed m-plane. It is clean. The site is two bonded surface atoms (Ga and N), which are bare. In the equation, * marks a group on the surface.", "molecules": ["hydrazine"], "series": [{"series": "dissociative adsorption, as the reaction changes (crystal: GaN; face: (10-10); cover of the other sites: none; at two bonded surface atoms (bare Ga and bare N))", "what_changes": "the reaction", "here": "N₂H₄(g) → N₂H₃* + H*"}, {"series": "dissociative adsorption, as the face changes (reaction: N₂H₄(g) → N₂H₃* + H*; crystal: GaN; cover of the other sites: none)", "what_changes": "the face", "here": "(10-10), at two bonded surface atoms (bare Ga and bare N)"}, {"series": "dissociative adsorption, as the crystal changes (reaction: N₂H₄(g) → N₂H₃* + H*; face: (10-10); cover of the other sites: none; site: two bonded surface atoms)", "what_changes": "the crystal", "here": "GaN, at two bonded surface atoms (bare Ga and bare N)"}, {"series": "dissociative adsorption, as the site changes (reaction: N₂H₄(g) → N₂H₃* + H*; crystal: GaN; face: (10-10); cover of the other sites: none)", "what_changes": "the site", "here": "at two bonded surface atoms (bare Ga and bare N)"}], "method": {"slab": "The slab has 6 atomic layers, and was built at the bulk's r²SCAN+rVV10 lattice constants. Its lowest two layers are held, as is the underside's ending of H. The top's reconstruction and cover were chosen, and weren't tested against others. For this record DFT relaxed all but the 48 held atoms of the slab's 112 (Ga₄₈N₄₈H₁₆), in a periodic cell of 12.71 by 10.35 Å at 90° (1.32 nm²) that is 25 Å high.", "dft": "Plane-wave PAW DFT in our DFT code, with a cutoff of 510 eV (around which the plane waves fade out), a 2×2 mesh of k-points shifted from Γ by 0.5 and 0.5 of a step, Gaussian smearing of 0.02 eV and a dipole correction. Each gas is one molecule in a box, at the same cutoff. Structures were converged on r²SCAN+rVV10's own forces, to 0.03 eV/Å unless a doubt says otherwise, by our optimiser, in which a learned potential only chooses the next point. Each energy is then a single point with a search for lower electronic states, magnetic ones included. The values in HSE06-D3(BJ), rev-vdW-DF2, RPBE and ωB97M-V are such single points on r²SCAN+rVV10's structures, and not those methods' own minima or saddles. RPBE has no dispersion term, so can put a state that dispersion binds, as it does a large adsorbed molecule, far too high.", "search": "Paths were searched with the potential PET-MAD (PET-MAD-S 1.6, learned from r²SCAN without spin), with D3(BJ) added. From 2 choices of reacting atoms it relaxed 112 poses with the bonds half made, tried to climb from 16 of them to saddles, and drove the bonds from 10 other starts, and found 18 paths, repeats included. The choices were of these sorts: N₂H₃ goes to the Ga atom and H to the N atom; N₂H₃ goes to the N atom and H to the Ga atom. 3 of the lowest paths were then tried in DFT. The record gives one that runs downhill from the gas if there is one, and otherwise the lowest, preferring those without side reactions. Each saddle has a negative curvature in DFT, and was followed down on both sides. A lower path, or another reaction altogether, may exist. Any barrier between the gas and the path's start wasn't searched for in DFT.", "zero_point_terms": "They are harmonic, from the vibrations of 12 atoms at and around the reacting bonds, with all the others held. Each is for r²SCAN+rVV10's own states, and needn't suit a method whose value is between others.", "warnings": "The optimiser's points go through the program's interface for dynamics, which can warn of a trajectory's energy whenever the search jumps to an unrelated structure. A real change of electronic state at a given structure shows against its single point, and is then listed as a doubt."}, "known_errors": ["This sort of step missed our check against measurements. Against 3 measured activation energies of hydrides' and HCl's sticking on Si(001) and Ge(001), with zero-point terms added and the lowest of our mechanisms for each, r²SCAN+rVV10 was off by 0.33 eV on average (98% of their mean size), and too low in each. On the same structures the error was 0.26 eV (77%) in HSE06-D3(BJ), 0.21 eV (62%) in rev-vdW-DF2, 0.19 eV (57%) in RPBE. An apparent activation energy of sticking is only a rough measure of the saddle's energy from the gas.", "In 94 random steps of this kind, a second search with two to four times the tries found a path more than 0.1 eV lower, or one with no barrier, in 6, where barriers averaged 1.0 eV. Six slower ones hadn't ended, and neither search can find a mechanism that wasn't among its routes.", "On our structures, mostly of non-metals, VASP's single points repeated 133 of r²SCAN+rVV10's barriers to 0.008 eV on average (1% of their mean size), and 159 reaction energies to 0.012 eV (1%). A finer k-mesh moved such values by under 0.01 eV on average (under 1%), and by 0.17 eV at most.", "Energies are electronic ones, extrapolated to no smearing, with no zero-point, thermal or entropy terms and no spin–orbit coupling. They hold for this slab and coverage, and the slab's size wasn't varied for this case."], "reacting_bonds": {"site_and_mechanism": "N₂H₃ goes to the Ga atom and H to the N atom", "bonds_to_form": ["N114–Ga2", "H115–N6"], "bonds_to_break": ["N114–H115"]}, "outcome": "One saddle was found on the path.", "values": [{"quantity": "barrier", "definition": "The energy of the saddle less that of the path's start.", "eV": {"r²SCAN+rVV10": 0.63, "HSE06-D3(BJ)": 0.63, "rev-vdW-DF2": 0.66, "RPBE": 0.62, "ωB97M-V": 0.7}, "agreement": "The slab's 4 methods with dispersion span 0.07 eV, or 11% of r²SCAN+rVV10's value.", "zero_point_term_to_add_eV": {"r²SCAN+rVV10": -0.12}}, {"quantity": "saddle's energy from the gas", "definition": "The energy of the saddle less that of the reactants apart. It's negative where the saddle lies below the gas's level.", "eV": {"r²SCAN+rVV10": -1.56, "HSE06-D3(BJ)": -1.47, "rev-vdW-DF2": -1.35, "RPBE": -0.61, "ωB97M-V": -1.41}, "agreement": "The slab's 4 methods with dispersion agree on the sign, and span 0.21 eV, or 13% of r²SCAN+rVV10's value. RPBE, without dispersion, has the same sign as r²SCAN+rVV10.", "zero_point_term_to_add_eV": {"r²SCAN+rVV10": -0.03}}, {"quantity": "reverse barrier", "definition": "The energy of the saddle less that of the path's end.", "eV": {"r²SCAN+rVV10": 1.6, "HSE06-D3(BJ)": 1.66, "rev-vdW-DF2": 1.53, "RPBE": 1.56, "ωB97M-V": 1.77}, "agreement": "The slab's 4 methods with dispersion span 0.24 eV, or 15% of r²SCAN+rVV10's value.", "zero_point_term_to_add_eV": {"r²SCAN+rVV10": -0.12}}, {"quantity": "adsorption energy", "definition": "The energy of the path's start less that of the reactants apart. It's negative where the gas binds, before it reacts. Only places near the reacting sites were searched.", "eV": {"r²SCAN+rVV10": -2.18, "HSE06-D3(BJ)": -2.11, "rev-vdW-DF2": -2.01, "RPBE": -1.23, "ωB97M-V": -2.11}, "agreement": "The slab's 4 methods with dispersion agree on the sign, and span 0.17 eV, or 8% of r²SCAN+rVV10's value. RPBE, without dispersion, has the same sign as r²SCAN+rVV10.", "zero_point_term_to_add_eV": {"r²SCAN+rVV10": 0.09}}, {"quantity": "reaction energy", "definition": "The energy of the path's end less that of the reactants apart. It's negative where the step releases energy. The product is the minimum in which this path ends, and may not be the lowest.", "eV": {"r²SCAN+rVV10": -3.15, "HSE06-D3(BJ)": -3.13, "rev-vdW-DF2": -2.88, "RPBE": -2.16, "ωB97M-V": -3.18}, "agreement": "The slab's 4 methods with dispersion agree on the sign, and span 0.30 eV, or 10% of r²SCAN+rVV10's value. RPBE, without dispersion, has the same sign as r²SCAN+rVV10.", "zero_point_term_to_add_eV": {"r²SCAN+rVV10": 0.09}}], "rate_constants": {"about": "log₁₀ of rates in s⁻¹ over one saddle at one site, by harmonic transition-state theory. Each takes its method's energies, and r²SCAN+rVV10's quantum vibrations of the atoms that the zero-point terms cover, with those under 50 cm⁻¹ raised to that. The spread is that of the methods with dispersion. It isn't the whole error, since tunnelling, other paths, anharmonic motion and the other atoms' entropy are left out. None is given where a barrier is too low for the theory, or from a molecule that the method binds by under 3kT. They haven't been checked against measurements, and aren't rates of growth or etching.", "tables": [{"of": "From the path's start over the saddle. The molecule can desorb instead, so this doesn't rank gases by how readily they react.", "rates": [{"celsius": 700, "log10_per_second": {"r²SCAN+rVV10": 10.3, "HSE06-D3(BJ)": 10.3, "rev-vdW-DF2": 10.2, "RPBE": 10.4, "ωB97M-V": 9.9}, "spread_in_decades": 0.4}, {"celsius": 900, "log10_per_second": {"r²SCAN+rVV10": 10.8, "HSE06-D3(BJ)": 10.8, "rev-vdW-DF2": 10.7, "RPBE": 10.8, "ωB97M-V": 10.5}, "spread_in_decades": 0.3}, {"celsius": 1100, "log10_per_second": {"r²SCAN+rVV10": 11.2, "HSE06-D3(BJ)": 11.2, "rev-vdW-DF2": 11.1, "RPBE": 11.2, "ωB97M-V": 10.9}, "spread_in_decades": 0.3}]}, {"of": "Backwards from the path's end over the saddle.", "rates": [{"celsius": 700, "log10_per_second": {"r²SCAN+rVV10": 5.4, "HSE06-D3(BJ)": 5.1, "rev-vdW-DF2": 5.7, "RPBE": 5.6, "ωB97M-V": 4.5}, "spread_in_decades": 1.2}, {"celsius": 900, "log10_per_second": {"r²SCAN+rVV10": 6.7, "HSE06-D3(BJ)": 6.4, "rev-vdW-DF2": 7.0, "RPBE": 6.9, "ωB97M-V": 6.0}, "spread_in_decades": 1.0}, {"celsius": 1100, "log10_per_second": {"r²SCAN+rVV10": 7.7, "HSE06-D3(BJ)": 7.4, "rev-vdW-DF2": 7.9, "RPBE": 7.8, "ωB97M-V": 7.0}, "spread_in_decades": 0.9}]}]}, "states": {"about": "All of these are r²SCAN+rVV10's, unless a key names another method. An atom's number is its place in the cell, and a bonded neighbour is any atom within about 1.3 times the sum of the covalent radii, which at a saddle can be a mere contact. Energies count from the surface before the step, with any arriving gas far away. An imaginary wavenumber is from DFT's curvature along a direction that the optimiser's model gave, so its size is a lower limit. Stiff vibrations are the harmonic ones above 1300 cm⁻¹, of the atoms around the reacting bonds alone. A slab's gap and edges are those of the whole thin slab at its k-points, surface states and underside included, so they aren't the material's own. Those points omit Γ, so they can overstate even the slab's gap, and serve only to compare states. Where a molecule has no bound empty level, its LUMO is a state of its box. The dipole is the whole cell's, and is positive where its positive end is on top.", "in_order": [{"state": "the surface before the step", "is": "a minimum", "bonded_neighbours_Å": {"Ga2": "N6 1.81, N22 1.90, N23 1.90", "N6": "Ga2 1.81, Ga26 1.88, Ga27 1.88"}, "bader_charges_e": {"Ga2": 1.55, "N6": -1.59}, "gap_eV": {"r²SCAN+rVV10": 2.66, "HSE06-D3(BJ)": 3.49}, "band_edges_from_the_vacuum_eV": {"r²SCAN+rVV10": {"highest_filled": -5.93, "lowest_empty": -3.26}, "HSE06-D3(BJ)": {"highest_filled": -6.32, "lowest_empty": -2.84}}, "dipole_e_Å": 0.14}, {"state": "the arriving gas", "is": "a molecule of N₂H₄", "lengths_Å": {"N114–H115": 1.01}, "stiff_vibrations_per_cm": [1306, 1338, 1673, 1688, 3439, 3452, 3548, 3554], "bonded_neighbours_Å": {"N114": "H115 1.01, H116 1.02, N113 1.43", "H115": "N114 1.01"}, "bader_charges_e": {"N114": -0.69, "H115": 0.35}, "homo_lumo_gap_eV": {"r²SCAN+rVV10": 5.76, "HSE06-D3(BJ)": 6.3}}, {"state": "the path's start", "is": "a minimum", "energy_eV": -2.18, "lengths_Å": {"N114–Ga2": 2.18, "H115–N6": 3.66, "N114–H115": 1.01}, "stiff_vibrations_per_cm": [1301, 1446, 1638, 1652, 2834, 2905, 3505, 3528], "bonded_neighbours_Å": {"Ga2": "N6 1.84, N22 1.93, N23 1.95, N114 2.18", "N6": "Ga2 1.84, Ga27 1.87, Ga26 1.88", "N114": "H115 1.01, H116 1.05, N113 1.47, Ga2 2.18", "H115": "N114 1.01"}, "bader_charges_e": {"Ga2": 1.63, "N6": -1.63, "N114": -0.81, "H115": 0.4, "sum over the atoms from the gas": 0.13}, "gap_eV": {"r²SCAN+rVV10": 2.51, "HSE06-D3(BJ)": 3.33}, "dipole_e_Å": 0.92, "other_bonds_since_the_reactants": "Ga1–N113 formed"}, {"state": "the saddle", "is": "a saddle", "energy_eV": -1.56, "lengths_Å": {"N114–Ga2": 2.06, "H115–N6": 1.44, "N114–H115": 1.26}, "angles_deg": {"H115–N114–Ga2": 70, "N114–H115–N6": 138}, "imaginary_wavenumber_per_cm": 1368, "stiff_vibrations_per_cm": [1343, 1537, 1615, 1674, 3379, 3481, 3499], "bonded_neighbours_Å": {"Ga2": "N22 1.90, N23 1.90, N6 1.91, N114 2.06", "N6": "Ga27 1.90, Ga26 1.91, Ga2 1.91", "N114": "H116 1.02, H115 1.26, N113 1.45, Ga2 2.06", "H115": "N114 1.26"}, "bader_charges_e": {"Ga2": 1.66, "N6": -1.63, "N114": -0.84, "H115": 0.49, "sum over the atoms from the gas": 0.08}, "gap_eV": {"r²SCAN+rVV10": 2.59, "HSE06-D3(BJ)": 3.42}, "dipole_e_Å": 0.86, "other_bonds_since_the_reactants": "Ga1–N113 formed"}, {"state": "the path's end", "is": "a minimum", "energy_eV": -3.15, "lengths_Å": {"N114–Ga2": 1.93, "H115–N6": 1.02, "N114–H115": 2.86}, "stiff_vibrations_per_cm": [1437, 1642, 3253, 3446, 3481, 3486], "bonded_neighbours_Å": {"Ga2": "N22 1.92, N114 1.93, N23 1.96, N6 1.96", "N6": "H115 1.02, Ga27 1.93, Ga26 1.95, Ga2 1.96", "N114": "H116 1.02, N113 1.47, Ga2 1.93", "H115": "N6 1.02"}, "bader_charges_e": {"Ga2": 1.69, "N6": -1.49, "N114": -0.85, "H115": 0.36, "sum over the atoms from the gas": -0.13}, "gap_eV": {"r²SCAN+rVV10": 2.56, "HSE06-D3(BJ)": 3.41}, "dipole_e_Å": 0.55, "other_bonds_since_the_reactants": "Ga1–N113 formed"}]}, "structures": {"about": "Positions in Å of the reacting groups and the atoms that hold them, with the vacuum along +z. The slab is periodic in its plane, so two bonded atoms may be printed a cell apart. The minima and saddles are r²SCAN+rVV10's.", "the path's start": "Ga1 1.66 2.67 13.78; Ga2 4.69 2.67 13.78; N6 4.75 4.51 13.92; N22 3.18 1.91 12.87; N23 6.32 1.91 13.04; Ga26 3.18 5.12 13.09; Ga27 6.32 5.11 13.10; N113 2.44 1.60 15.51; N114 3.91 1.62 15.52; H115 4.23 1.89 16.44; H116 4.25 0.65 15.29; H117 2.12 0.63 15.25; H118 2.10 1.84 16.44", "the saddle": "Ga1 1.66 2.70 13.79; Ga2 4.74 2.58 13.70; N6 4.72 4.48 13.93; N22 3.16 1.90 12.88; N23 6.37 1.90 13.00; Ga26 3.16 5.13 13.04; Ga27 6.32 5.12 13.12; N113 2.59 2.23 15.67; N114 3.95 2.74 15.59; H115 4.17 3.89 15.13; H116 4.45 2.53 16.45; H117 2.61 1.22 15.79; H118 2.10 2.66 16.45", "the path's end": "Ga1 1.67 2.66 13.84; Ga2 4.66 2.52 13.92; N6 4.76 4.48 13.85; N22 3.17 1.92 12.87; N23 6.31 1.93 13.05; Ga26 3.12 5.12 13.01; Ga27 6.38 5.13 13.03; N113 2.50 1.83 15.57; N114 3.93 2.13 15.67; H115 4.72 4.75 14.84; H116 4.36 1.31 16.09; H117 2.31 0.83 15.47; H118 2.07 2.16 16.43"}, "run_times": ["relaxations with the learned potential PET-MAD and D3(BJ) (112 atoms): 22 s on 8 vCPUs (Intel Xeon).", "search for the step's paths with the learned potential PET-MAD and D3(BJ) (118 atoms): 2,761 s on 16 vCPUs (AMD EPYC).", "r²SCAN+rVV10 relaxation in our DFT code, with the learned potential PET-MAD choosing the steps, 3 runs (112 to 118 atoms): 55 to 107 s each on 16 vCPUs (AMD EPYC, Intel Xeon).", "r²SCAN+rVV10 single point in our DFT code, with a search for lower electronic states, 6 runs (112 to 118 atoms): 89 to 349 s each on 16 vCPUs (AMD EPYC, Intel Xeon).", "r²SCAN+rVV10 relaxation of a molecule in our DFT code, with the learned potential PET-MAD choosing the steps (6 atoms): 17 s on 8 vCPUs (AMD EPYC).", "r²SCAN+rVV10 single point of a molecule in our DFT code, with a search for lower electronic states (6 atoms): 16 s on 8 vCPUs (AMD EPYC).", "r²SCAN+rVV10 search for saddles and their ends in our DFT code, with the learned potential PET-MAD choosing the steps (118 atoms): 929 s on 16 vCPUs (AMD EPYC).", "rev-vdW-DF2 single point of a molecule in our DFT code, with a search for lower electronic states (6 atoms): 9 s on 8 vCPUs (AMD EPYC).", "RPBE single point of a molecule in our DFT code, with a search for lower electronic states (6 atoms): 6 s on 8 vCPUs (AMD EPYC).", "HSE06-D3(BJ) single point of a molecule in our DFT code, with a search for lower electronic states (6 atoms): 14 s on 8 vCPUs (AMD EPYC).", "ωB97M-V single point of a molecule in our DFT code, with a search for lower electronic states (6 atoms): 33 s on 8 vCPUs (AMD EPYC).", "rev-vdW-DF2 single point in our DFT code, with a search for lower electronic states (112 atoms): 70 s on 16 vCPUs (AMD EPYC).", "RPBE single point in our DFT code, with a search for lower electronic states (112 atoms): 53 s on 16 vCPUs (AMD EPYC).", "HSE06-D3(BJ) single point in our DFT code, with a search for lower electronic states (112 atoms): 26 s on one H200.", "ωB97M-V single point in our DFT code, with a search for lower electronic states (112 atoms): 59 s on one H200.", "rev-vdW-DF2 single points on 3 structures in our DFT code, with a search for lower electronic states (118 atoms): 280 s on 16 vCPUs (AMD EPYC).", "RPBE single points on 3 structures in our DFT code, with a search for lower electronic states (118 atoms): 558 s on 16 vCPUs (Intel Xeon).", "HSE06-D3(BJ) single points on 3 structures in our DFT code, with a search for lower electronic states (118 atoms): 6,282 s on 16 vCPUs (Intel Xeon).", "ωB97M-V single points on 3 structures in our DFT code, with a search for lower electronic states (118 atoms): 18,796 s on 16 vCPUs (Intel Xeon).", "r²SCAN+rVV10 force constants by finite differences in our DFT code, 4 runs (112 to 118 atoms): 382 to 2,291 s each on 16 vCPUs (AMD EPYC, AMD EPYC 9755, Intel Xeon).", "r²SCAN+rVV10 force constants by finite differences in our DFT code (6 atoms): 58 s on 8 vCPUs (AMD EPYC)."]}